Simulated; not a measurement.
{"formula": "Cs3SrNp2O9", "space_group": "P3m1", "property": "orbital make-up of the electronic states", "method": {"name": "r²SCAN+U (U = 1 eV on Np), with Löwdin's projections of the states", "program": "dft", "known_error": "We haven't tested it with a U on an f shell, and without a U another choice of orbitals often changes a share by 10 to 60% of itself, and typically moves a centre by 0.1 eV, or by 0.3 for an early metal's d and 0.7 for a metal's p."}, "notes": ["The DFT code projects the states on free atoms' orbitals, made orthogonal by Löwdin's method, and our own script averages over energy, so counts and shares are approximate.", "A shell's centre is the mean energy of the middle 80% of its filled states, over all its element's atoms, and its marks are the means around their 10% and 90% points. Its count includes its share of the bonds, so a formally empty shell has one too.", "What a shell has below the lowest energy that is counted, as in the 2s bands of N, O and F, is left out, so its count can be short.", "Energies are from the valence-band top, and states are counted down to −12 eV, or −17 for Cs 5p. A shell may have gaps between its marks, so its centre is a mean and needn't be a level. Weight in a distant band can pull a mark far out, and the centre too.", "The U lowers the filled states of the shell that it acts on and raises the empty ones, so these figures depend on its size.", "In reality the 5f states of Np are much changed by spin–orbit coupling and by correlation, which are left out, so their figures are only a rough guide.", "The shares of the highest filled and the lowest empty state are means over any states that are degenerate with them. Those within 0.3 eV can differ, since a flatter band nearby can outweigh that state.", "The rest of the states lies in shells that aren't named, such as most elements' outer s, or in no orbital, as between the atoms. Most metals' empty p shells aren't projected on, so their neighbours' counts and shares take in part of that weight.", "The empty d shell of Sr is projected on for the shares, and not for the counts.", "The empty d shell of Cs isn't projected on, so the other atoms' shares take in part of that weight.", "The d shells of Sr and Np are wide enough to take in part of the neighbours' states, so their weight in the filled states can be too high.", "These states are calculated without spin–orbit coupling, which would split Cs 5p.", "The remaining notes are on the crystal's structure and ground state.", "The ground state's moments on neptunium are the spins alone, without the orbital moments that spin–orbit coupling brings. The real moments on neptunium, and their order, may be quite different, or they may vanish.", "With spin–orbit coupling a gap in r²SCAN+U is usually too narrow, so it needn't be nearer the real one than the gap without.", "r²SCAN+U can choose the wrong magnetic order, or give one to a crystal that really has none.", "With a U, an order of the f orbitals can distort a crystal far more than it really does."], "caution": "The crystal's structure or ground state is in some doubt; see the notes after the results.", "structure": {"cell": {"a": 6.306, "c": 7.75}, "sites": [["Cs", "1a", 0, 0, 0], ["Cs", "1b", "1/3", "2/3", 0.3422], ["Cs", "1c", "2/3", "1/3", 0.657], ["Sr", "1a", 0, 0, 0.4963], ["Np", "1b", "1/3", "2/3", 0.8458], ["Np", "1c", "2/3", "1/3", 0.1565], ["O", "3d", 0.1872, 0.8128, 0.6978], ["O", "3d", 0.4944, 0.5056, 0.9963], ["O", "3d", 0.8142, 0.1858, 0.3031]], "relaxed_in": "r²SCAN+U (U = 1 eV on Np)", "starting_structure": "a calculated one from the Alexandria database"}, "values": {"filled_shells": {"Cs 5p": {"electrons_per_atom": 5.9, "centre_eV": -6.25, "lower_mark_eV": -6.6, "upper_mark_eV": -4.4}, "Np 6d": {"electrons_per_atom": 1.7, "centre_eV": -2.92, "lower_mark_eV": -5.7, "upper_mark_eV": -1.8}, "Np 5f": {"electrons_per_atom": 3.5, "centre_eV": -1.61, "lower_mark_eV": -2.6, "upper_mark_eV": -0.3}, "O 2p": {"electrons_per_atom": 4.7, "centre_eV": -1.67, "lower_mark_eV": -3.3, "upper_mark_eV": -0.3}}, "shares_within_0.3_eV_of_the_valence_band_top_percent": {"O 2p": 77, "Np 5f": 15, "Sr 4d": 1, "the rest": 7}, "shares_within_0.3_eV_of_the_conduction_band_bottom_percent": {"Np 5f": 99, "the rest": 1}, "shares_of_the_highest_filled_state_percent": {"O 2p": 83, "Np 5f": 6, "the rest": 12}, "shares_of_the_lowest_empty_state_percent": {"Np 5f": 100}, "other_spins_edge_below_the_valence_band_top_eV": 0.01, "other_spins_edge_above_the_conduction_band_bottom_eV": 0.05, "top_and_bottom_have_opposite_spins": false}, "ground_state": {"method": "r²SCAN+U", "program": "dft", "energy_above_hull_meV_per_atom": 83, "magnetic_order": "ferromagnetic", "kind_of_order_is_decided_in_this_method": false}, "notes_on_the_results": {"notes": ["The highest energy at which Cs 5p holds most of the states is −5.85 eV, and the next band begins 2.10 eV above that.", "The remaining notes are on the crystal's structure and ground state.", "The crystal's relaxation began in space group P-3m1 with 15 atoms in the primitive cell, and didn't keep that symmetry.", "The magnetic order is undecided, since the lowest states are too close to rank with confidence.", "The electrons with a U may settle in several states, and this is the lowest that a search found in this cell."]}, "run_times": {"this_property": ["r²SCAN+U single point with density of states, 2 runs (15 atoms, 100 k-points, 700-point k-mesh for the density of states, spin-polarised): 88 to 90 s each on 16 vCPUs (Intel Xeon).", "Of these, the runs added for the analysis of the shells (methods run: r²SCAN+U) used 24 vCPU-minutes.", "Of these, the runs added for the analysis of the band edges (methods run: r²SCAN+U) used 23 vCPU-minutes.", "A calculation may also rest on runs that weren't added for it."]}}